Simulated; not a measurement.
{"kind": "the pinning of a ferroelectric domain wall by a point defect", "material": "AlN", "phase": "wurtzite (P6₃mc), whose non-polar parent has flat hexagonal layers. That phase is assumed, and needn't be the stable one, nor switch in practice", "condition": "on its own relaxed lattice", "wall": "180° wall on (11-20), the armchair inversion boundary", "defect": "Sr in place of Al, with a charge of −1", "site": "at (0.333, 0.667, 0) of the non-polar parent's cell", "method": "Plane-wave PAW DFT at 0 K, with no applied field and no zero-point energy, in our DFT code, whose builds are named with the runs below. The main method is r²SCAN+rVV10, on whose forces the structures were relaxed. The periodic cell has 240 sites and two walls, and is 23 Å long. Its vectors are held at the clean cell's, midway through a step. The defect repeats every 9.9 Å along the wall, one to 107 Å², and every energy is for that area. A uniform background balances its charge, with no correction. Its images make a charged sheet, whose field can attract a wall that is more polarisable than a domain. One wall was put at 6 places, 1.6 Å apart. At each, the defect began on its own site, wherever the switching had carried that, and its diffusion wasn't searched. Deep in a domain the defect lies 7.0 Å or more from either wall. Each time DFT relaxed it, the learned potential PET-MAD then relaxed 11 shaken copies, and DFT tried the lowest other forms that it found, and those from the wall's other places, if any. A wall's stated distance leaves out any slide or lean of under a fifth of a step. At its lowest place, the host's moves and any empty site count from a clean cell whose wall lies only about there, which can shift them by 0.1 Å or more. A climbing elastic band joins each place to the next. It began on the clean wall's path, and on another too where PET-MAD found a lower one from other orders of the moving rows. The wall was held flat, so that all the rows of atoms in one plane reverse together, and PET-MAD proposed the band's steps. A wall that moves row by row meets lower barriers. The values in r²SCAN, PBEsol, LDA and HSE06 are single points on the main method's structures, stretched to each one's own lattice, which tend to agree better than separate relaxations would. Our DFT code's energies are on a shifted 2×2×1 k-mesh, at a cutoff of 540 eV (510 in HSE06). Its search for lower electronic states was on for each of those points, which were closed shells, without spin.", "numerical_checks": "For 55 cases in AlN, GaN and ZnO, a cell of 1.5 or 2 times the area, with longer columns, changed 54 bindings by 0.012 eV on average (7% of their mean size, and 0.15 eV at most, though some under 0.04 eV rose by half or more), and one by 0.22 eV, or 46% (GaN's N vacancy with a charge of +3, which took another form in the wider cell). But the barrier through the defect, less the clean wall's, fell in 46 of the 47 that have one, on average by about 100% of its mean size, and in nine enough to change its sign. For three defects in PbTiO₃, at 2.25 times the area, those two changes were 27% and 87%. For six at HfO₂'s Pbca wall, at twice the area, they were 7% and 104%, and for a charged vacancy the second changed sign. At another of HfO₂'s (010) walls three bindings fell by 8 to 38%, most for a charged vacancy that had held the wall partway through a step. So barriers, and such bindings, hold only for the cell that is named. Other walls of fluorites, and the niobates, hadn't been compared so. In 16 cases VASP's bindings on the same structures differed by 4% on average. Three times as many shaken copies changed none of 15 defects in AlN, HfO₂ and PbTiO₃ by over 1 meV, but shakes can miss a lower form altogether. Only fluorites can have had such starts, and the method says if they did. ", "series": ["The 180° wall on (11-20), the armchair inversion boundary, in AlN, on its own relaxed lattice, with a defect at (0.333, 0.667, 0) of the non-polar parent's cell, in a supercell of 240 sites, changing the defect"], "lab_check": "No measured barrier or binding energy was found, nor any directly measured wall energy, so those are unchecked. The main method met five of six marks on walls' structure and gap, which were set beforehand. At GaN's (10-10) wall one domain's Ga layers lie 7.5 pm along c from the other's N layers, against a measured 8 ± 1 (7% less), and the wall expands by 4.7 pm, against 0 ± 4, which is the miss (1.7% of the planes' spacing; Labat et al., doi:10.1021/acsnano.5b03857). That plane is lower than (11-20), as is seen. The gap there is unchanged within 0.4%, where luminescence suggests a fall of 0.55% (arXiv:1607.04036). That met its mark only barely, so small changes of a gap shouldn't be trusted. In GaN with 31% Sc, the steps between facing columns are 2% larger for the metals, and 15% smaller for N, than those imaged in a film that its authors modelled at that share (arXiv:2312.08645).", "doubts": ["Some of these results are doubtful; see the notes after them."], "frame": "The wall lies in the xy plane, with the domain A above it and B below, and a step moves it upwards, so that B grows. From the non-polar parent, A's cations are shifted against its anions towards +x, and B's towards −x, and at a 90° wall both towards +z as well. A row is a line of atoms along x.", "meanings": "The binding energy is how far the lowest of the wall's places lies below the defect deep in the domain that it prefers. It's about zero or negative for a defect that repels the wall. The highest climb is the largest rise from any place to a later one as the wall passes, where steps beyond those calculated are taken to have the clean barrier.", "binding_energy_eV": {"r²SCAN+rVV10": 0.063, "r²SCAN": 0.063, "PBEsol": 0.05, "LDA": 0.052, "HSE06": 0.059}, "energy_deep_in_B_less_that_deep_in_A_eV": {"r²SCAN+rVV10": 0.0, "r²SCAN": 0.0, "PBEsol": 0.0, "LDA": 0.0, "HSE06": 0.0}, "clean_wall's_barrier_eV": {"r²SCAN+rVV10": 2.042, "r²SCAN": 2.048, "PBEsol": 1.873, "LDA": 1.946, "HSE06": 2.017}, "barrier_of_the_step_through_the_defect_upwards_and_downwards_eV": {"r²SCAN+rVV10": [1.933, 1.933], "r²SCAN": [1.952, 1.952], "PBEsol": [1.763, 1.763], "LDA": [1.822, 1.822], "HSE06": [1.923, 1.923]}, "highest_climb_to_pass_the_defect_upwards_and_downwards_eV": {"r²SCAN+rVV10": [2.37, 2.37], "r²SCAN": [2.387, 2.387], "PBEsol": [2.143, 2.143], "LDA": [2.216, 2.215], "HSE06": [2.339, 2.339]}, "agreement": "The methods agree on the sign of the defect's binding energy to the wall, and span 21% of the largest value. The methods agree on the sign of the barrier of the step through the defect, as the mean of its two directions, less the clean wall's, and span 24% of the largest value. The methods agree on the sign of the highest climb to pass the defect, in the harder direction, less the clean wall's barrier, and span 20% of the largest value.", "as_the_wall_passes": {"states": ["defect deep in A", "wall 3.9 Å below the defect", "top of band 1", "wall 2.3 Å below the defect", "top of band 2", "wall 0.8 Å below the defect", "top of band 3", "wall 0.8 Å above the defect", "top of band 4", "wall 2.3 Å above the defect", "top of band 5", "wall 3.9 Å above the defect", "defect deep in B"], "energies_eV": {"r²SCAN+rVV10": [0.0, -0.063, 2.028, 0.111, 2.307, 0.071, 2.004, 0.071, 2.307, 0.111, 2.028, -0.063, 0.0], "r²SCAN": [0.0, -0.063, 2.028, 0.109, 2.324, 0.083, 2.034, 0.083, 2.324, 0.109, 2.028, -0.063, 0.0], "PBEsol": [0.0, -0.05, 1.871, 0.101, 2.093, 0.022, 1.784, 0.022, 2.093, 0.101, 1.871, -0.05, 0.0], "LDA": [0.0, -0.052, 1.945, 0.105, 2.164, 0.024, 1.846, 0.024, 2.164, 0.105, 1.945, -0.051, 0.0], "HSE06": [0.0, -0.059, 2.0, 0.106, 2.28, 0.054, 1.977, 0.054, 2.28, 0.106, 2.0, -0.059, 0.0]}}, "in_r²SCAN+rVV10": {"clean_wall_energy_mJ_per_m2": 299, "single_domain": {"lattice_Å": {"a": 3.104, "c": 4.973}, "change_of_polarisation_as_the_wall_passes_by_Berry_phases_µC_per_cm2": 269.7}, "deep_in_A": {"Sr in place of Al": {"distances_to_the_nearest_counter_ions_Å": [2.3, 2.3, 2.3, 2.35, 3.03], "Bader_charge": 1.39}, "furthest_move_of_a_host_atom": "N, by 0.44 Å"}, "deep_in_B": {"Sr in place of Al": {"distances_to_the_nearest_counter_ions_Å": [2.3, 2.3, 2.3, 2.35, 3.03], "Bader_charge": 1.39}, "furthest_move_of_a_host_atom": "N, by 0.44 Å"}, "at_the_lowest_of_the_wall's_places": {"Sr in place of Al": {"distances_to_the_nearest_counter_ions_Å": [2.3, 2.3, 2.31, 2.35, 3.02], "Bader_charge": 1.39}, "furthest_move_of_a_host_atom": "N, by 0.46 Å"}}, "from_the_last_filled_level_to_the_first_empty_one_on_the_k-mesh_deep_in_A_deep_in_B_and_at_the_lowest_place_eV": {"about": "The charged sheet bends the bands across this cell, which can narrow these by 1 eV or more, and in a squat cell its images can widen them. So they're neither the crystal's gap nor a lone defect's level.", "r²SCAN+rVV10": [4.52, 4.52, 4.54], "HSE06": [5.33, 5.34, 5.35], "with_the_walls_and_no_defect": {"r²SCAN+rVV10": 5.43, "HSE06": 6.19}}, "structure_in_r²SCAN+rVV10": {"about": "The atoms within 3.9 Å of the defect at the lowest of the wall's places, in Å from it.", "atoms": ["Sr 0.000 0.000 0.000", "N -0.722 -1.053 1.914", "N -0.715 2.188 0.018", "N -0.736 -1.066 -1.911", "N 2.353 0.025 0.015", "N -3.017 0.023 0.014", "Al -2.531 -0.903 -1.612", "Al -2.529 -0.900 1.634", "Al -0.003 -2.702 -1.624", "Al -2.526 1.887 0.020", "Al -0.019 0.017 -3.158", "Al -0.008 -2.703 1.647", "Al 2.603 -0.883 -1.569", "Al 2.599 -0.879 1.595", "Al 2.599 1.845 0.020", "Al 0.000 2.792 -1.542", "Al -0.003 -0.004 3.205", "Al -0.004 2.791 1.577", "N -0.565 -3.525 0.014", "N -0.549 1.813 -3.074", "N 1.906 -2.650 -1.549", "N 1.919 0.021 -3.078", "N 1.910 -2.653 1.583", "N 1.907 2.720 -1.526", "N -0.563 1.820 3.131", "N 1.913 0.020 3.130", "N 1.913 2.719 1.565"]}, "notes_on_the_results": {"doubts": ["The lowest place is at an end of the range, so a deeper one may lie beyond it."]}, "run_times": ["r²SCAN+rVV10 relaxation of the unit cell in our DFT code, with starts or steps proposed by the learned potential PET-MAD, and its Berry phases (4 atoms): 26 s on 8 vCPUs (AMD EPYC).", "r²SCAN+rVV10 relaxations and elastic bands of a clean wall in our DFT code, with starts or steps proposed by the learned potential PET-MAD (60 atoms): 322 s on 8 vCPUs (AMD EPYC).", "r²SCAN+rVV10 single points in our DFT code, with a search for lower electronic states (60 atoms): 61 s on 8 vCPUs (AMD EPYC).", "r²SCAN+rVV10 relaxations and elastic bands of the clean wall in the defect's cell, in our DFT code, with starts or steps proposed by the learned potential PET-MAD (240 atoms): 3,493 s on 16 vCPUs (AMD EPYC).", "r²SCAN+rVV10 relaxations of the defect with the wall at one place, in our DFT code, with starts or steps proposed by the learned potential PET-MAD, 8 runs (240 atoms): 170 to 486 s each on 16 vCPUs (Intel Xeon).", "r²SCAN+rVV10 relaxations in our DFT code, where the defect's forms at the wall's places differed, from each other's (240 atoms): 506 s on 16 vCPUs (AMD EPYC).", "r²SCAN+rVV10 elastic bands of one step of the wall, in our DFT code, with starts or steps proposed by the learned potential PET-MAD, 5 runs (240 atoms): 946 to 3,627 s each on 16 vCPUs (AMD EPYC, Intel Xeon).", "r²SCAN+rVV10 single points in our DFT code, with a search for lower electronic states, 2 runs (240 atoms): 378 to 401 s each on 16 vCPUs (AMD EPYC).", "r²SCAN relaxation of the unit cell in our DFT code, with starts or steps proposed by the learned potential PET-MAD, and its Berry phases (4 atoms): 22 s on 8 vCPUs (AMD EPYC).", "r²SCAN single points in our DFT code, with a search for lower electronic states, 2 runs (240 atoms): 807 to 839 s each on 16 vCPUs (Intel Xeon).", "PBEsol relaxation of the unit cell in our DFT code, with starts or steps proposed by the learned potential PET-MAD, and its Berry phases (4 atoms): 20 s on 8 vCPUs (AMD EPYC).", "PBEsol single points in our DFT code, with a search for lower electronic states, 2 runs (240 atoms): 165 to 220 s each on 16 vCPUs (AMD EPYC).", "LDA relaxation of the unit cell in our DFT code, with starts or steps proposed by the learned potential PET-MAD, and its Berry phases (4 atoms): 17 s on 8 vCPUs (AMD EPYC).", "LDA single points in our DFT code, with a search for lower electronic states, 2 runs (240 atoms): 189 to 456 s each on 16 vCPUs (AMD EPYC).", "HSE06 relaxation of the unit cell in our DFT code, with starts or steps proposed by the learned potential PET-MAD (4 atoms): 19 s on 8 vCPUs (AMD EPYC).", "HSE06 single points in our DFT code, with a search for lower electronic states (240 atoms): 85 s on one H200.", "HSE06 single points in our DFT code, with a search for lower electronic states (240 atoms): 12,531 s on 16 vCPUs (Intel Xeon)."]}